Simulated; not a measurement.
{"formula": "Ga3Al2P3S3", "space_group": "Pmm2", "property": "effective masses", "method": {"name": "r²SCAN without spin–orbit coupling or phonons, as the bare bands' conductivity masses, averaged over each edge's carriers at 300 K", "program": "The DFT code and BoltzTraP2 26.3.1", "known_error": "In our tests against HSE06 with spin–orbit coupling, r²SCAN's mean masses were 8% off for the electrons of 12 semiconductors and 13% off for the holes of nine, which were mostly too light."}, "notes": ["A carrier's mass is the harmonic mean over directions.", "The distance to the next band is the least at one k-point, among the states within 0.1 eV of the edge.", "Coordinates of k are in the reciprocal axes of the conventional cell.", "The remaining notes are on the crystal's structure and ground state.", "The gap in r²SCAN is typically 20 to 30% too narrow, by our tests."], "values": {"electron_mass_mₑ": 0.51, "electron_masses_by_direction_mₑ": {"along c": 0.4, "along b": 0.49, "along a": 0.75}, "electron_density_of_states_mass_mₑ": 0.53, "effective_density_of_conduction_states_at_300_K_per_cm3": 9.7e+18, "conduction_bottom_at": "zone-boundary point k = (0.5, 0.5, 0)", "distance_to_the_next_conduction_band_eV": 0.17, "hole_mass_mₑ": 1.3, "hole_masses_by_direction_mₑ": {"along a": 0.46, "along c": 10, "along b": 28}, "hole_density_of_states_mass_mₑ": 3.3, "effective_density_of_valence_states_at_300_K_per_cm3": 1.5e+20, "valence_top_at": "Γ", "distance_to_the_next_valence_band_eV": 0.04}, "structure": {"cell": {"a": 3.784, "b": 11.364, "c": 5.423}, "sites": [["Ga", "1a", 0, 0, 0], ["Ga", "2h", 0.5, 0.1678, 0.492], ["Al", "2g", 0, 0.344, 0.9824], ["P", "1c", 0.5, 0, 0.7445], ["P", "2g", 0, 0.1737, 0.2393], ["S", "1b", 0, 0.5, 0.2175], ["S", "2h", 0.5, 0.3362, 0.7348]], "relaxed_in": "r²SCAN", "starting_structure": "a calculated one, made by putting other elements into a structure from the Materials Project or the Crystallography Open Database and relaxing it with the learned potential PET-OMat"}, "ground_state": {"method": "r²SCAN", "program": "dft", "energy_above_hull_meV_per_atom": 37, "magnetic_order": "none"}, "run_times": {"this_property": ["r²SCAN single point with band energies, 2 runs (11 atoms, 40 k-points): 9 s (bands at 1 k-point) and 15 s (bands at 50 k-points) on 4 vCPUs (AMD EPYC).", "r²SCAN single point with band energies, 5 runs (11 atoms, 40 k-points): from 11 s (bands at 179 k-points) to 17 s (bands at 320 k-points) on 16 vCPUs (AMD EPYC), summing to 70 s.", "BoltzTraP2, band interpolation and Boltzmann transport (11 atoms, 6 bands, 704 irreducible k-points): 22 s on 4 vCPUs (AMD EPYC).", "Together these used 22 vCPU-minutes."]}}